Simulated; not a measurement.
{"formula": "MgSiP2", "space_group": "I-42d", "property": "point defect", "of": {"defect": "Mg on Si's site"}, "method": {"name": "r²SCAN supercell at one k-point, searched from several starting structures in PBEsol, corrected for its size, and set against HSE06's band edges", "program": "VASP 6.6.1, with our DFT code for the band edges and the permittivity, and pydefect 0.10.1 for the correction", "known_error": "This sort of defect wasn't checked systematically, but donors' levels deeper than 0.1 eV were 0.4 eV from measured ones on average, and anion vacancies' 0.6 eV; formation energies were 0.5 eV off for Schottky and Frenkel pairs, nearly all in halides, and a like calculation of neutral oxygen vacancies was 0.8 eV off."}, "notes": ["Charges from +4 to −2 were calculated, in a supercell of 48 atoms whose images lie 10.4 Å apart. There, at one mean-value k-point, away from Γ, VASP relaxed 22 defect structures with PBEsol, and then, with r²SCAN, the best at each charge that the defect held. A relaxation stops, often at its first step in the second functional, once it is predicted to gain under 4 meV more in the first or 8 meV in the second, and that gain is counted. One that runs out of steps may have up to 50 meV left. The size correction (after Kumagai and Oba) uses a static permittivity of 10.0 to 10.4 by axis.", "This Mg has no valence electron left to give once the defect's charge is −2, so at +2 the further holes are on the host's atoms, some of which may have formed a new bond. Only the nearest neighbours are listed, so longer bonds may be left out.", "The remaining notes are on the crystal's structure and ground state.", "The gap in r²SCAN is typically 20 to 30% too narrow, by our tests."], "caution": "Some of these results are doubtful; see the notes after them.", "structure": {"cell": {"a": 5.722, "c": 10.192}, "sites": [["Mg", "4a", 0, 0, 0], ["Si", "4b", 0, 0, 0.5], ["P", "8d", 0.2927, 0.25, 0.125]], "relaxed_in": "r²SCAN", "starting_structure": "a calculated one from the Open Quantum Materials Database"}, "values": {"stable_charges": null, "transition_levels": null, "formation_energy_with_fermi_level_at_valence_band_top_eV": null, "formation_energy_with_fermi_level_in_mid_gap_eV": null}, "ground_state": {"method": "r²SCAN", "program": "our DFT code", "energy_above_hull_meV_per_atom": 0, "magnetic_order": "none"}, "notes_on_the_results": {"notes": ["The band edges are HSE06's, by our DFT code, 2.0 eV apart. Aligned by the mean electrostatic potential, HSE06's valence-band top lies 0.31 eV below r²SCAN's, and its conduction-band bottom 0.06 eV above r²SCAN's, whose gap is 1.62 eV with the supercell's settings. Unless it is said below, a deep level stays put while those edges move, so its depth changes by that edge's shift.", "The defect's levels aren't settled, since at a charge of +4 the whole cell rearranged. Started from the same rearrangement, the perfect supercell gains nothing that matters in PBEsol, so the rearrangement is the defect's own, and reaches too far for this cell.", "The study goes on without counting those runs of the defect, so none of the numbers below is settled. As the Fermi level rises through the gap, the defect's charge goes from +2 to −1, then −2. (+2/−1) isn't settled: at a charge of 0, a further hole may well be held like the one before it, but this method can't show by how much. The charge of +2 may not be stable at all, since the state at a charge of 0 may lie lower. (−1/−2) lies 0.86 eV above the valence-band top and 1.15 eV below the conduction-band bottom: its hole traps itself on a single P (one with 3 Mg and 1 Si neighbours), though it is at the point of spreading. That comes from the closed shell's own orbital, counted from the band edge, which avoids the self-interaction that spreads such a carrier. This level moves with that edge, so HSE06's shift is no part of its depth. In our tests a carrier that spreads this far over its neighbours came out 0.2 to 0.3 eV too deep in a cell of the usual size.", "At a charge of −2, it has 4 P at 2.46 Å, where Si had 4 P at 2.25 Å. At a charge of +2, it has 4 P at 2.40 to 2.69 Å, where Si had 4 P at 2.25 Å, and lies 1.0 Å off the site, and one P atom has moved 1.2 Å away from the defect's site. At a charge of −1 the defect has the trapped hole. 41% of its orbital is on one P, with 31% in all on four more P nearby. The first P's bond to Si, of 2.17 Å, lengthens by 0.06 Å, and its 3 bonds to Mg, of 2.46 Å, lengthen by between 0.06 and 0.17 Å.", "Formation energy, not settled: 2.36 eV with the Fermi level in mid-gap (2.04 eV at the valence-band top and 0.36 eV at the conduction-band bottom), under the conditions of growth that favour the defect most, with chemical potentials, counted from the elements at 0 K, of −1.25 eV for Mg and −0.48 eV for Si, in equilibrium with solid Mg₃P₂ from the Materials Project and solid MgP₄ from the Materials Project. Under the conditions that favour it least, it costs 0.62 eV more.", "At a charge of −1 the defect can capture an electron from the conduction-band bottom, which frees 1.15 eV. Its luminescence isn't settled, since its levels aren't, so these numbers are only for information. The atoms then move, by 1.5 amu^½ Å in mass-weighted distance, and give 0.39 eV to phonons, so the emission peaks at 0.75 eV. Of that relaxation, 0.09 eV is the correction for the cell's size, mostly for the ions' polarisation beyond it. The motion and its forces are only those within the cell. By the forces that set off that motion, the phonons' mean energy is 40 meV, and so the Huang–Rhys factor is 9.8. That makes the band 0.29 eV wide at half its height in the cold, and 0.37 eV at 300 K. The two states' parabolas cross 0.36 eV up, which is the classical barrier to capture without light. Any error in HSE06's gap passes into these energies.", "At a charge of +4 at least one starting structure didn't settle, or rearranged the whole cell, and is left out.", "These further numbers aren't settled. A state at a charge of +4 isn't counted, since the whole cell rearranged. States at a charge of +1 and 0 aren't counted, since this method can't put a further, loosely held hole on the same footing as the trapped first one. If they are counted, then by r²SCAN's own states, at +4, +3, +2, +1, 0, −1 and −2, without the trapped one, (+4/+2) lies 0.05 eV above the valence-band top, (+2/+1) lies 0.25 eV above the valence-band top, the metastable (0/−1) lies 0.30 eV above the valence-band top and (+1/−1) lies 0.68 eV above the valence-band top. A carrier in a wide orbital is counted from its band edge there, and moves with it from r²SCAN to HSE06. The energy of so spread a hole depends on the cell. At its one k-point, the perfect crystal's highest filled level lies 0.24 eV below the valence-band top."]}, "run_times": {"this_property": ["Our DFT code, r²SCAN single point (8 atoms, 75 k-points): 5 s on 4 vCPUs (AMD EPYC).", "Our DFT code, HSE06 single point with band energies (8 atoms, 75 k-points, bands at 4 k-points): 31 s on 16 vCPUs (AMD EPYC).", "Our DFT code, r²SCAN single point with band energies (8 atoms, 5×5×5 k-mesh, bands at 4 k-points): 7 s on 4 vCPUs (AMD EPYC).", "Our DFT code, r²SCAN DFPT Γ-point phonons, permittivity and Born charges with their ground state (8 atoms, 5×5×5 k-mesh, 5×5×5 k-mesh for the density and further k-points of its own for the field's response): 1.8 min on 4 vCPUs (Intel Xeon).", "pydefect, finite-size charge corrections, 27 runs: 2 to 3 s each on 4 vCPUs (AMD EPYC), summing to 55 s.", "Its runs, timed or not, include those on the perfect crystal, and any on an element, but not those behind its hull of competing phases."]}}